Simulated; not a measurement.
{"series": "Guests put into the same voids of amorphous Ta₂N, in which only the guest changes", "guest": "Zr", "host": "amorphous Ta₂N", "what": "One extra Zr atom, put in turn into each cell's roomiest void and the roomiest that lies 4.5 Å or more from that, and the lowest way that was found out of the place in which it comes to rest. That can be the site of a host atom, which it has pushed away. These are single hops, often uphill or with neighbours moving too, and not a path across the film.", "method": "Plane-wave PAW DFT in our DFT code, in neutral cells at the host's own lattice, with a Gaussian smearing of 0.1 eV and no vibrational terms. r²SCAN relaxed the atoms to about 0.025 eV/Å, and ran climbing-image elastic bands to 0.06, at the one k-point (¼, ¼, ¼) and without the program's default test that a top has only one unstable direction. Its energies are single points with a search for lower electronic states, on a shifted 2×2×2 mesh, with a smooth cutoff centred on 510 eV, and are extrapolated to no smearing. PBEsol and RPBE have the same structures, scaled to the host's volume in that functional, with no relaxation or search of their own, so a very low barrier can come out negative. They start from r²SCAN's state, or for a foreign guest from V to Ni afresh, with a moment on it.", "search": "The learned potential PET-MAD-S 1.6 let the guest fall, up to six times, to any lower state that it found within 2 Å or behind a barrier under 0.3 eV. It then pulled it in up to 16 directions until it rested in a well 2 Å or more away, and relaxed up to six of those paths. r²SCAN ran up to four of the lowest. From r²SCAN's start, another learned potential then made bands to up to 32 points around the guest, and r²SCAN ran up to three of the lowest. Where r²SCAN met a lower start, both searches proposed again from there, for up to six rounds in all. r²SCAN's lowest band from the last start that moves the guest 1.8 Å or more is given, with any that ends in a well preferred. In 2 of the voids a like guest's result pointed to a much lower path or site, so its path, or its whole structure with this guest in its place, was tried too, with more rounds from any lower start. ", "definitions": "The solution energy is the cell's with the guest, less the host's and that of an atom of the guest's element. Where the host relaxed to a lower state once the guest was taken out, that state is the reference (host_settled_by_eV). The barrier is the path's top over its start, and the top over the element is the sum of those two. Any settling of the glass along the path counts in its top and end. An element's reference is its crystal, relaxed in each functional: hexagonal close-packed Zr. A rate is (kT/h) exp(−barrier/kT), with that prefactor assumed, for a guest that is already at the start. It ignores the hop back, and so is no rate of diffusion. Neighbours lie within 0.45 Å of the sum of the two covalent radii. Charges and volumes are Bader's, and are null where the program warned of unstable basins at or beside the guest, and for Be, whose charges proved erratic. Moments are Hirshfeld's, and in a host that is otherwise no magnet a small one on the cell alone may be an artefact. atoms_near lists those within 3.6 Å of the guest, by their x, y and z from it in Å. band is at the one k-point, and gives each image's distance of the guest from its start in Å, and its energy in eV. Of the other bands, an unfinished one was usually stopped as too high, so its top is no saddle, and one to no well ends under 0.05 eV below its top. band's_warnings are the program's own codes. estimated_change_at_a_relaxed_volume_eV comes from the pressures and the bulk modulus, and isn't included in any value.", "lab_check": "This missed its check. It rests on three loose measurements of Cu's activation energy, with a mark of 25% on average. The last probably includes the energy of solution, and our mean top over the element is 58% under it. We found no value that we could use for amorphous Ta–N, Ta–Si–N, Ti–Si–N, W–N or a carbide. In 32 scored cases in metallic glasses the same barrier was on average 53% off, and too low in all. So these single hops' barriers and rates shouldn't be taken for those of long-range diffusion. No solution energy was checked.", "known_errors": "Sites differ, so in nitrides and carbides a case's mean solution energy has a standard error of about 0.24 eV (34% of its typical size), and its mean barrier one of 0.23 eV (18%). In other hosts those are 0.16 eV (26%) and 0.18 eV (16%). A missed path leaves a barrier too high, and a missed site leaves a solution energy too high and usually its barrier too low. A settling of the glass that no run exposed counts as binding, and leaves a solution energy too low. The later rounds of the search lowered the first round's top by over 0.1 eV in 161 of 791 voids. In 5% of hops the motion across the top is chiefly the host's, so the barrier of the guest's own step may differ. In 15 cases, a search twice as hard from another seed moved 90 solution energies by a mean of 0.24 eV (31% of their mean size): 22 down and 14 up by over 0.1 eV, and at worst by 2.0. It moved 88 barriers by a mean of 0.29 eV (22% of their mean size): 22 down and 24 up by over 0.1 eV, and at worst by 2.5. It moved those 15 cases' mean barriers by a mean of 0.16 eV (12% of their mean size). Going from the one k-point to the mesh moved 1309 barriers of voids and vacancies by a mean of 0.05 eV (5% of their mean size), and a 3×3×3 mesh then moved 16 voids' barriers by a mean of 0.02 eV (1% of their mean size). VASP's r²SCAN, on the same structures, differed from 23 barriers by a mean of 0.005 eV (0.5% of their mean size). The test of a top's order left 13 voids' barriers unchanged, 12 of them in metallic glasses. Three more, in trial cells of nitrides, gave no comparison, as the repeat found a lower start. No larger cell was tried.", "the_host": {"cells": "3 periodic cells with no surface, chosen from four or five for a low energy and no strong Bragg peak, though so small a cell can be partly ordered or demixed. Learned potentials quenched them from the melt (NEP89, under 1 GPa, at about 600 K/ps; PET-MAD-S 1.6 at about 3000 K/ps), with springs to keep hot anions from pairing. The learned PET-MAD-S 1.6 annealed each briefly and kept whichever of 460 or more local disturbances, swaps of unlike atoms among them, lowered it, and r²SCAN relaxed it to about zero stress. Such a glass can still settle further, and a deposited film can be more porous, less pure or crystalline.", "atoms_in_a_cell": {"N": 36, "Ta": 72}, "in_r²SCAN_without_spin": {"density_g_cm3": 14.87, "one_cell's_rough_bulk_modulus_GPa": 240, "states_at_the_Fermi_level_per_eV_and_atom": 0.42, "mean_Bader_charges_e": {"N": -1.76, "Ta": 0.88}}}, "over_the_voids": {"solution_energy_eV": {"count": 6, "r²SCAN's_range": [-2.13, 1.81], "r²SCAN's_standard_error": 0.65, "methods'_agreement_beyond_0.05_eV": {"on_each_member's_sign": {"agree": 4, "disagree": 2}, "on_each_pair's_order": {"agree": 14, "disagree": 1}}}, "barrier_eV": {"count": 6, "r²SCAN's_range": [1.5, 3.04], "r²SCAN's_standard_error": 0.28, "methods'_agreement_beyond_0.05_eV": {"on_each_member's_sign": {"agree": 6, "disagree": 0}, "on_each_pair's_order": {"agree": 13, "disagree": 0, "too_close_to_tell": 2}}}, "top_over_the_element_eV": {"count": 6, "r²SCAN's_range": [-0.03, 3.35], "r²SCAN's_standard_error": 0.52, "methods'_agreement_beyond_0.05_eV": {"on_each_member's_sign": {"agree": 5, "disagree": 0, "too_close_to_tell": 1}, "on_each_pair's_order": {"agree": 14, "disagree": 1}}}}, "voids": [{"cell": 1, "solution_energy_eV": {"r²SCAN": -1.71, "PBEsol": -1.88, "RPBE": -1.56}, "barrier_eV": {"r²SCAN": 3.04, "PBEsol": 3.43, "RPBE": 2.87}, "top_over_the_element_eV": {"r²SCAN": 1.32, "PBEsol": 1.56, "RPBE": 1.3}, "end_over_start_eV": {"r²SCAN": 2.4, "PBEsol": 2.73, "RPBE": 2.33}, "log10_of_the_hop's_rate_per_s": {"100 °C": {"r²SCAN": -28.1, "PBEsol": -33.5, "RPBE": -25.9, "spread": 7.6}, "400 °C": {"r²SCAN": -9.6, "PBEsol": -12.5, "RPBE": -8.3, "spread": 4.2}}, "in_r²SCAN": {"start's_distance_from_the_void_Å": 1.0, "at_the_start": {"neighbours": {"N": {"count": 4, "shortest_Å": 2.22, "mean_Å": 2.25}, "Ta": {"count": 12, "shortest_Å": 2.89, "mean_Å": 3.26}}, "charge_e": 1.76, "volume_Å³": 12.8, "moment_μB": 0.0}, "host_atoms_displaced_over_1_Å_at_the_start": {"N": 3, "Ta": 1}, "rise_in_the_cell's_pressure_on_insertion_GPa": 2.18, "estimated_change_at_a_relaxed_volume_eV": {"solution_energy": -0.1, "barrier": -0.24}, "at_the_top": {"neighbours": {"N": {"count": 4, "shortest_Å": 2.14, "mean_Å": 2.22}, "Ta": {"count": 12, "shortest_Å": 2.73, "mean_Å": 3.3}}, "charge_e": 1.74, "volume_Å³": 13.3, "moment_μB": 0.0}, "moving_most_across_the_top": "N, 2.2 Å from the guest", "at_the_end": {"neighbours": {"N": {"count": 4, "shortest_Å": 2.11, "mean_Å": 2.19}, "Ta": {"count": 11, "shortest_Å": 2.57, "mean_Å": 3.19}}, "charge_e": 1.71, "volume_Å³": 12.6, "moment_μB": 0.0}, "jump_Å": 2.44, "neighbours_left_behind": 8, "other_atoms_that_moved_over_1_Å": ["Ta 1.6", "N 1.1", "N 1.1"], "band": [[0.0, 0.0], [0.3, 0.65], [0.9, 1.36], [1.1, 2.51], [1.4, 3.02], [1.7, 2.86], [2.0, 3.05], [2.0, 3.05], [2.2, 3.12], [2.4, 2.67], [2.4, 2.45]], "other_bands'_tops_eV": ["3.88", "8.78 (unfinished)"], "proposed_paths_that_gave_no_band": 1, "moved_with_spin": false, "rise_in_the_cell's_pressure_from_start_to_top_GPa": 1.93}}, {"cell": 1, "doubts": ["Some of these results are doubtful; see the notes after them."], "solution_energy_eV": {"r²SCAN": 0.03, "PBEsol": -0.29, "RPBE": 0.05}, "barrier_eV": {"r²SCAN": 1.5, "PBEsol": 1.64, "RPBE": 1.43}, "top_over_the_element_eV": {"r²SCAN": 1.52, "PBEsol": 1.35, "RPBE": 1.48}, "end_over_start_eV": {"r²SCAN": 0.23, "PBEsol": 0.53, "RPBE": 0.26}, "log10_of_the_hop's_rate_per_s": {"100 °C": {"r²SCAN": -7.3, "PBEsol": -9.2, "RPBE": -6.4, "spread": 2.8}, "400 °C": {"r²SCAN": 1.9, "PBEsol": 0.9, "RPBE": 2.5, "spread": 1.6}}, "in_r²SCAN": {"start's_distance_from_the_void_Å": 0.2, "at_the_start": {"neighbours": {"N": {"count": 3, "shortest_Å": 2.16, "mean_Å": 2.24}, "Ta": {"count": 11, "shortest_Å": 2.75, "mean_Å": 3.07}}, "charge_e": 1.28, "volume_Å³": 13.5, "moment_μB": 0.0, "atoms_near": "N -0.18 1.29 -1.72; N -0.73 -0.83 1.99; N -1.23 -1.24 -1.49; Ta -2.34 -1.42 0.23; Ta 1.55 -1.79 1.41; Ta -0.85 2.71 -0.34; Ta 2.09 1.36 -1.44; Ta 0.70 0.59 2.75; Ta 0.10 -0.38 -2.92; Ta -2.43 0.49 -2.07; Ta 2.60 -1.59 -1.14; Ta -0.10 -3.04 -1.19; Ta 1.49 2.85 1.06; N 3.07 1.50 0.46; Ta -2.34 0.48 2.66"}, "host_atoms_displaced_over_1_Å_at_the_start": {}, "rise_in_the_cell's_pressure_on_insertion_GPa": 2.34, "estimated_change_at_a_relaxed_volume_eV": {"solution_energy": -0.11, "barrier": -0.09}, "at_the_top": {"neighbours": {"N": {"count": 3, "shortest_Å": 2.2, "mean_Å": 2.25}, "Ta": {"count": 11, "shortest_Å": 2.67, "mean_Å": 3.11}}, "charge_e": 1.29, "volume_Å³": 13.9, "moment_μB": 0.0}, "moving_most_across_the_top": "Ta, 2.8 Å from the guest", "at_the_end": {"neighbours": {"N": {"count": 2, "shortest_Å": 2.33, "mean_Å": 2.39}, "Ta": {"count": 11, "shortest_Å": 2.77, "mean_Å": 3.11}}, "charge_e": 1.15, "volume_Å³": 15.2, "moment_μB": 0.0}, "jump_Å": 2.43, "neighbours_left_behind": 8, "other_atoms_that_moved_over_1_Å": ["Ta 2.5"], "band": [[0.0, 0.0], [0.1, 0.34], [0.1, 0.88], [0.2, 1.42], [0.3, 1.24], [0.3, 0.79], [0.9, 1.18], [1.5, 1.23], [2.1, 1.07], [2.3, 0.51], [2.4, 0.04]], "other_bands'_tops_eV": ["2.06 (unfinished)", "2.39 (unfinished)", "3.37 (unfinished)", "5.23 (unfinished)"], "moved_with_spin": false, "rise_in_the_cell's_pressure_from_start_to_top_GPa": 0.81}, "notes_on_the_results": {"doubts": ["The motion across the top is chiefly that of other atoms, so the barrier of the hopping atom's own step may differ."]}}, {"cell": 2, "doubts": ["Some of these results are doubtful; see the notes after them."], "solution_energy_eV": {"r²SCAN": 1.81, "PBEsol": 1.67, "RPBE": 1.77}, "barrier_eV": {"r²SCAN": 1.55, "PBEsol": 1.6, "RPBE": 1.38}, "top_over_the_element_eV": {"r²SCAN": 3.35, "PBEsol": 3.27, "RPBE": 3.15}, "end_over_start_eV": {"r²SCAN": -1.26, "PBEsol": -1.2, "RPBE": -1.19}, "log10_of_the_hop's_rate_per_s": {"100 °C": {"r²SCAN": -8.0, "PBEsol": -8.7, "RPBE": -5.8, "spread": 2.9}, "400 °C": {"r²SCAN": 1.6, "PBEsol": 1.2, "RPBE": 2.8, "spread": 1.6}}, "in_r²SCAN": {"start's_distance_from_the_void_Å": 1.5, "at_the_start": {"neighbours": {"N": {"count": 2, "shortest_Å": 2.35, "mean_Å": 2.42}, "Ta": {"count": 12, "shortest_Å": 2.57, "mean_Å": 3.09}}, "charge_e": 0.94, "volume_Å³": 14.1, "moment_μB": 0.0}, "host_atoms_displaced_over_1_Å_at_the_start": {"Ta": 1}, "rise_in_the_cell's_pressure_on_insertion_GPa": 3.63, "estimated_change_at_a_relaxed_volume_eV": {"solution_energy": -0.26, "barrier": -0.2}, "at_the_top": {"neighbours": {"N": {"count": 2, "shortest_Å": 2.36, "mean_Å": 2.44}, "Ta": {"count": 11, "shortest_Å": 2.57, "mean_Å": 3.06}}, "charge_e": 0.98, "volume_Å³": 14.7, "moment_μB": 0.0, "atoms_near": "N -0.11 -2.35 -0.10; N -2.32 -0.61 0.81; Ta -2.24 0.65 -1.09; Ta 2.18 -0.21 1.50; Ta -0.62 -1.88 1.94; Ta 0.55 1.80 -2.34; Ta 1.62 2.57 0.38; N -1.90 -1.43 -2.00; Ta 2.63 -0.22 -1.69; Ta 0.28 1.16 2.92; Ta 1.92 -2.54 0.28; Ta -2.36 1.19 1.90; Ta -0.47 -0.73 -3.27; Ta -2.31 -2.54 -0.27; N -1.70 2.57 -1.83"}, "moving_most_across_the_top": "N, 5.1 Å from the guest", "at_the_end": {"neighbours": {"N": {"count": 3, "shortest_Å": 2.24, "mean_Å": 2.44}, "Ta": {"count": 15, "shortest_Å": 2.79, "mean_Å": 3.29}}, "charge_e": 1.36, "volume_Å³": 14.0, "moment_μB": 0.0}, "jump_Å": 2.83, "neighbours_left_behind": 5, "other_atoms_that_moved_over_1_Å": ["N 2.8", "Ta 2.7", "N 1.7", "Ta 1.6", "Ta 1.1"], "band": [[0.0, 0.0], [0.1, 0.4], [0.3, 1.61], [0.5, 1.25], [1.7, 1.44], [2.6, -0.68], [2.6, -0.12], [2.8, 0.24], [2.8, -0.53], [2.8, -0.86], [2.8, -1.23]], "other_bands'_tops_eV": ["2.03 (unfinished)", "2.31 (unfinished)", "2.56 (unfinished)", "2.56 (unfinished)", "2.95 (unfinished)"], "moved_with_spin": false, "rise_in_the_cell's_pressure_from_start_to_top_GPa": 1.21}, "notes_on_the_results": {"doubts": ["The motion across the top is chiefly that of other atoms, so the barrier of the hopping atom's own step may differ."]}}, {"cell": 2, "took_the_site_of_a_host_atom": "N", "solution_energy_eV": {"r²SCAN": 0.15, "PBEsol": -0.2, "RPBE": 0.27}, "barrier_eV": {"r²SCAN": 2.67, "PBEsol": 2.64, "RPBE": 2.42}, "top_over_the_element_eV": {"r²SCAN": 2.82, "PBEsol": 2.45, "RPBE": 2.69}, "end_over_start_eV": {"r²SCAN": 2.58, "PBEsol": 2.46, "RPBE": 2.23}, "log10_of_the_hop's_rate_per_s": {"100 °C": {"r²SCAN": -23.2, "PBEsol": -22.8, "RPBE": -19.9, "spread": 3.3}, "400 °C": {"r²SCAN": -6.9, "PBEsol": -6.7, "RPBE": -5.0, "spread": 1.9}}, "host_settled_by_eV": {"r²SCAN": 0.27}, "in_r²SCAN": {"start's_distance_from_the_void_Å": 1.8, "at_the_start": {"neighbours": {"N": {"count": 4, "shortest_Å": 2.24, "mean_Å": 2.34}, "Ta": {"count": 12, "shortest_Å": 2.77, "mean_Å": 3.24}}, "charge_e": 1.42, "volume_Å³": 13.5, "moment_μB": 0.0}, "host_atoms_displaced_over_1_Å_at_the_start": {"N": 3}, "rise_in_the_cell's_pressure_on_insertion_GPa": 1.66, "estimated_change_at_a_relaxed_volume_eV": {"solution_energy": -0.13, "barrier": -0.13}, "at_the_top": {"neighbours": {"N": {"count": 2, "shortest_Å": 2.14, "mean_Å": 2.25}, "Ta": {"count": 11, "shortest_Å": 2.68, "mean_Å": 3.07}}, "charge_e": 1.0, "volume_Å³": 14.5, "moment_μB": 0.0}, "moving_most_across_the_top": "N, 2.4 Å from the guest", "at_the_end": {"neighbours": {"N": {"count": 2, "shortest_Å": 2.1, "mean_Å": 2.3}, "Ta": {"count": 12, "shortest_Å": 2.6, "mean_Å": 3.12}}, "charge_e": 1.1, "volume_Å³": 14.4, "moment_μB": 0.0}, "jump_Å": 2.18, "neighbours_left_behind": 9, "other_atoms_that_moved_over_1_Å": ["N 1.2"], "band": [[0.0, 0.0], [0.3, 0.17], [0.8, 0.21], [0.9, 0.27], [1.0, 0.42], [1.1, 0.59], [1.5, 1.69], [1.8, 2.68], [2.0, 2.61], [2.1, 2.45], [2.2, 2.4]], "other_bands'_tops_eV": ["3.02", "3.34"], "moved_with_spin": false, "rise_in_the_cell's_pressure_from_start_to_top_GPa": 1.0}}, {"cell": 3, "doubts": ["Some of these results are doubtful; see the notes after them."], "solution_energy_eV": {"r²SCAN": -2.1, "PBEsol": -2.33, "RPBE": -1.87}, "barrier_eV": {"r²SCAN": 2.07, "PBEsol": 1.85, "RPBE": 1.86}, "top_over_the_element_eV": {"r²SCAN": -0.03, "PBEsol": -0.48, "RPBE": -0.01}, "end_over_start_eV": {"r²SCAN": 1.06, "PBEsol": 0.86, "RPBE": 0.91}, "log10_of_the_hop's_rate_per_s": {"100 °C": {"r²SCAN": -15.1, "PBEsol": -12.1, "RPBE": -12.2, "spread": 3.0}, "400 °C": {"r²SCAN": -2.3, "PBEsol": -0.7, "RPBE": -0.7, "spread": 1.6}}, "host_settled_by_eV": {"r²SCAN": 1.27}, "in_r²SCAN": {"start's_distance_from_the_void_Å": 0.3, "at_the_start": {"neighbours": {"N": {"count": 4, "shortest_Å": 2.16, "mean_Å": 2.19}, "Ta": {"count": 11, "shortest_Å": 2.79, "mean_Å": 3.09}}, "charge_e": 1.63, "volume_Å³": 12.0, "moment_μB": 0.0, "atoms_near": "N 1.64 -0.90 1.07; N -1.50 0.11 1.58; N -1.52 1.27 -0.91; N 1.52 1.31 -1.00; Ta -0.74 -2.40 -1.20; Ta -1.42 2.22 1.00; Ta 0.36 -0.04 2.90; Ta -1.77 -0.05 -2.49; Ta 1.27 -0.20 -2.77; Ta 0.00 2.32 -2.05; Ta 0.37 -2.56 1.71; Ta 3.08 0.45 0.05; N 0.42 2.36 1.99; Ta -2.51 -1.60 1.01; Ta 2.32 -2.32 -0.56; N 1.10 -2.47 -2.31"}, "host_atoms_displaced_over_1_Å_at_the_start": {"N": 3}, "rise_in_the_cell's_pressure_on_insertion_GPa": 1.75, "estimated_change_at_a_relaxed_volume_eV": {"solution_energy": -0.14, "barrier": -0.04}, "at_the_top": {"neighbours": {"N": {"count": 2, "shortest_Å": 2.07, "mean_Å": 2.09}, "Ta": {"count": 10, "shortest_Å": 2.67, "mean_Å": 3.18}}, "charge_e": 1.34, "volume_Å³": 14.5, "moment_μB": 0.0, "atoms_near": "N -0.19 1.58 -1.31; N -0.27 -0.69 1.99; Ta 0.09 2.60 0.62; Ta 0.42 -2.14 -1.56; N 2.79 -0.67 0.62; Ta 1.42 -2.14 1.44; Ta -0.45 0.22 -2.93; Ta -2.02 -1.87 1.14; N -2.95 -0.54 -0.04; Ta 1.76 0.31 2.50; Ta -1.26 0.90 2.88; N -1.37 -2.99 -0.74; N 2.79 1.57 -1.39"}, "moving_most_across_the_top": "the guest", "at_the_end": {"neighbours": {"N": {"count": 3, "shortest_Å": 2.07, "mean_Å": 2.17}, "Ta": {"count": 11, "shortest_Å": 2.74, "mean_Å": 3.16}}, "charge_e": 1.51, "volume_Å³": 13.4, "moment_μB": 0.0}, "jump_Å": 2.4, "neighbours_left_behind": 7, "other_atoms_that_moved_over_1_Å": ["Ta 1.3", "N 1.2"], "band": [[0.0, 0.0], [0.1, 0.38], [0.1, 0.51], [0.1, 0.52], [0.1, 0.68], [0.1, 0.7], [0.4, 1.01], [0.9, 1.46], [1.4, 2.04], [2.0, 1.47], [2.4, 1.06]], "other_bands'_tops_eV": ["2.10", "2.16"], "moved_with_spin": false, "rise_in_the_cell's_pressure_from_start_to_top_GPa": 0.3}, "notes_on_the_results": {"doubts": ["The host settled by 1.3 eV around this guest, so its cell is no longer quite the one that other guests met."]}}, {"cell": 3, "took_the_site_of_a_host_atom": "Ta", "solution_energy_eV": {"r²SCAN": -2.13, "PBEsol": -2.11, "RPBE": -1.94}, "end_over_start_eV": {"PBEsol": 2.4, "RPBE": 1.66}, "log10_of_the_hop's_rate_per_s": {"100 °C": {"r²SCAN": -26.3, "PBEsol": -29.7, "RPBE": -19.3, "spread": 10.4}, "400 °C": {"r²SCAN": -8.6, "PBEsol": -10.5, "RPBE": -4.7, "spread": 5.8}}, "in_r²SCAN": {"start's_distance_from_the_void_Å": 2.2, "at_the_start": {"neighbours": {"N": {"count": 4, "shortest_Å": 2.19, "mean_Å": 2.21}, "Ta": {"count": 10, "shortest_Å": 2.92, "mean_Å": 3.21}}, "charge_e": 1.84, "volume_Å³": 12.9, "moment_μB": 0.0, "atoms_near": "N 0.93 -1.89 -0.59; N -0.21 1.09 1.90; N -1.65 -0.45 -1.41; N -0.28 2.11 -0.75; Ta 2.46 1.47 -0.60; Ta -0.85 -2.42 -1.57; Ta -0.93 -0.81 2.78; Ta 0.53 2.84 1.07; N -2.63 -0.08 1.68; Ta 0.43 -2.89 1.22; Ta 2.95 -1.24 -0.18; Ta -1.95 1.65 -1.95; Ta -2.68 -1.83 0.44; Ta 2.04 -0.84 2.72; N 1.85 1.58 -2.59"}, "host_atoms_displaced_over_1_Å_at_the_start": {"N": 1, "Ta": 2}, "rise_in_the_cell's_pressure_on_insertion_GPa": 2.41, "estimated_change_at_a_relaxed_volume_eV": {"solution_energy": -0.12, "barrier": -0.49}, "at_the_top": {"neighbours": {"N": {"count": 5, "shortest_Å": 2.14, "mean_Å": 2.4}, "Ta": {"count": 10, "shortest_Å": 2.86, "mean_Å": 3.32}}, "charge_e": 1.87, "volume_Å³": 13.6, "moment_μB": 0.0}, "moving_most_across_the_top": "the guest", "at_the_end": {"neighbours": {"N": {"count": 5, "shortest_Å": 2.21, "mean_Å": 2.34}, "Ta": {"count": 11, "shortest_Å": 2.79, "mean_Å": 3.23}}, "charge_e": 1.82, "volume_Å³": 13.1, "moment_μB": 0.0}, "jump_Å": 3.47, "neighbours_left_behind": 10, "other_atoms_that_moved_over_1_Å": ["Ta 2.1", "Ta 1.5", "N 1.2", "N 1.0", "Ta 1.0"], "band": [[0.0, 0.0], [0.4, 0.56], [1.3, 1.45], [1.4, 1.8], [1.6, 1.98], [1.7, 1.84], [1.8, 1.64], [1.9, 1.43], [2.1, 1.56], [2.7, 2.91], [3.5, 2.19]], "other_bands'_tops_eV": ["2.91", "6.97 (unfinished)"], "moved_with_spin": false, "rise_in_the_cell's_pressure_from_start_to_top_GPa": 3.08}}], "run_times": ["a search for paths on the learned potential PET-MAD-S 1.6 (109 atoms): 3,802 s on 16 vCPUs (AMD EPYC).", "r²SCAN relaxations and elastic bands in our DFT code, for a guest in a void, 12 runs (109 atoms): 786 to 5,818 s each on 16 vCPUs (AMD EPYC, AMD EPYC 9755, Intel Xeon, Intel Xeon 6975P-C, Intel Xeon Platinum 8488C).", "searches for saddles and their ends with a learned potential, and not DFT, 7 runs (109 atoms): 28 to 85 s each on one shared H100.", "r²SCAN relaxations and elastic bands in our DFT code, for a guest in a void, 3 runs (109 atoms): 49 to 58 s each on one H100.", "searches for lower electronic states, and single points in r²SCAN, PBEsol and RPBE, in our DFT code, 6 runs (108 to 109 atoms): 56 to 172 s each on one H100.", "searches for lower electronic states, and single points in r²SCAN, PBEsol and RPBE, in our DFT code, 3 runs (108 to 109 atoms): 1,705 to 11,274 s each on 16 vCPUs (AMD EPYC, AMD EPYC 9755, Intel Xeon).", "a search for paths on the learned potential PET-MAD-S 1.6 (109 atoms): 1,314 s on 4 vCPUs (AMD EPYC).", "r²SCAN relaxation of an element's crystal in our DFT code (2 atoms): 12 s on 8 vCPUs (AMD EPYC).", "PBEsol relaxation of an element's crystal in our DFT code (2 atoms): 8 s on 8 vCPUs (AMD EPYC).", "RPBE relaxation of an element's crystal in our DFT code (2 atoms): 9 s on 8 vCPUs (AMD EPYC).", "searches for lower electronic states, and single points in r²SCAN, PBEsol and RPBE, in our DFT code, 2 runs (108 atoms): 59 to 64 s each on one H200."]}